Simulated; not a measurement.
{"formula": "In2AsP", "space_group": "I-42d", "property": "phonon spectrum", "method": {"name": "harmonic phonons by finite displacements in r²SCAN+rVV10", "program": "The DFT code for the forces and phonopy 4.13 for the interpolation, with our own scripts for the force constants and sums", "known_error": "In our tests of r²SCAN on insulators without moments, the highest optical frequency at Γ, without any longitudinal shift, was typically 1.3% from the measured one (91 crystals) and the entropy at 298 K 1.2% (62), with nine in ten within about 6 and 4%, but one soft polar mode was 30% too low."}, "notes": ["The force constants are from frozen waves at 4 distinct wavevectors, on a superlattice that is at least 11 Å across.", "The LO–TO splitting is from Born charges and ε∞ found by perturbation theory with r²SCAN.", "The optical frequencies at Γ are without the shift of the longitudinal modes.", "The sums over the modes are given whether or not the crystal survives to each temperature, and leave out anharmonicity and thermal expansion.", "An instability between the calculated wavevectors could be missed, as could a weak one to a uniform strain.", "The Debye temperature is that of a Debye spectrum with the same mean frequency, and can lie far from the usual one, which rests on the sound waves.", "The dispersion's lines are in the reciprocal axes of the conventional cell, and run from Γ up to the wave that doubles the primitive cell. A point with * is interpolated, which is least sure for the lowest branches, and can make a real mode imaginary. At ζ = 0 the longitudinal modes have their shift for that direction.", "Wavevectors q are in the reciprocal axes of the conventional cell."], "caution": "The crystal's structure or ground state is in some doubt; see the notes after the results.", "values": {"has_imaginary_modes": false, "highest_frequency_cm-1": 334, "optical_frequencies_at_gamma_cm-1": [57, 57, 74, 74, 86, 87, 153, 153, 175, 204, 204, 212, 216, 223, 223, 299, 299, 310, 321, 324, 324], "highest_longitudinal_frequency_at_gamma_cm-1": 334, "frequencies_at_zone_boundary_cm-1": {"q = (1/2, 1/2, 0)": [47, 47, 47, 47, 56, 56, 80, 80, 133, 133, 160, 160, 211, 211, 215, 215, 222, 222, 305, 305, 312, 312, 326, 326], "q = (0, 0, 1)": [51, 51, 54, 54, 58, 58, 62, 62, 112, 112, 175, 175, 212, 212, 216, 216, 223, 223, 311, 311, 311, 311, 326, 326], "q = (1/2, 0, 1/2)": [53, 56, 63, 65, 67, 69, 84, 88, 115, 120, 146, 149, 207, 207, 216, 218, 221, 226, 304, 307, 316, 322, 327, 328]}, "dispersion_cm-1": {"(ζ, 0, 0)": {"ζ = 0": [0, 0, 0, 57, 57, 74, 74, 86, 87, 153, 153, 175, 204, 207, 212, 216, 223, 230, 299, 310, 310, 321, 324, 334], "ζ = 1/4*": [31, 38, 53, 61, 65, 70, 74, 84, 87, 148, 149, 166, 206, 207, 211, 215, 223, 230, 301, 310, 310, 323, 325, 333], "ζ = 1/2*": [52, 54, 60, 62, 66, 76, 82, 88, 109, 133, 134, 155, 204, 211, 215, 216, 222, 226, 306, 309, 310, 325, 326, 328], "ζ = 3/4*": [52, 56, 59, 62, 63, 66, 69, 74, 116, 117, 153, 166, 208, 216, 217, 219, 221, 222, 310, 311, 311, 317, 324, 326], "ζ = 1": [51, 51, 54, 54, 58, 58, 62, 62, 112, 112, 175, 175, 212, 212, 216, 216, 223, 223, 311, 311, 311, 311, 326, 326]}, "(ζ, ζ, 0)": {"ζ = 0": [0, 0, 0, 57, 57, 74, 74, 86, 87, 153, 153, 175, 204, 207, 212, 216, 223, 230, 299, 310, 310, 321, 324, 334], "ζ = 1/8*": [20, 26, 42, 58, 64, 72, 72, 85, 86, 152, 152, 170, 205, 208, 210, 215, 223, 230, 300, 310, 311, 321, 325, 334], "ζ = 1/4*": [36, 51, 56, 60, 64, 75, 76, 81, 85, 151, 152, 160, 205, 210, 211, 215, 222, 227, 301, 310, 311, 320, 326, 331], "ζ = 3/8*": [48, 50, 51, 58, 59, 61, 72, 83, 111, 149, 156, 157, 207, 212, 214, 215, 221, 224, 302, 308, 310, 316, 326, 327], "ζ = 1/2": [47, 47, 47, 47, 56, 56, 80, 80, 133, 133, 160, 160, 211, 211, 215, 215, 222, 222, 305, 305, 312, 312, 326, 326]}, "(0, 0, ζ)": {"ζ = 0": [0, 0, 0, 57, 57, 74, 74, 86, 87, 153, 153, 175, 204, 204, 212, 223, 223, 227, 299, 299, 321, 324, 324, 331], "ζ = 1/4*": [15, 15, 29, 58, 58, 72, 72, 82, 83, 156, 158, 169, 205, 205, 214, 222, 222, 227, 300, 300, 321, 323, 323, 331], "ζ = 1/2*": [30, 30, 58, 59, 59, 68, 68, 71, 75, 155, 164, 167, 207, 207, 218, 221, 221, 226, 302, 302, 320, 320, 322, 330], "ζ = 3/4*": [43, 43, 57, 57, 59, 65, 65, 65, 87, 135, 171, 173, 210, 210, 218, 218, 221, 225, 306, 306, 316, 316, 324, 328], "ζ = 1": [51, 51, 54, 54, 58, 58, 62, 62, 112, 112, 175, 175, 212, 212, 216, 216, 223, 223, 311, 311, 311, 311, 326, 326]}}, "density_of_states": {"bin_width_cm-1": 20, "percent_of_modes": [0, 1, 13, 15, 5, 2, 3, 9, 1, 0, 17, 8, 0, 0, 0, 15, 10]}, "mean_frequency_cm-1": 177, "mean_frequency_by_element_cm-1": {"In": 121, "As": 176, "P": 289}, "debye_temperature_of_the_mean_frequency_K": 339, "widest_gap_cm-1": 69, "branch_groups": [{"branches": 12, "range_cm-1": [0, 175], "kinetic_energy_percent": {"In": 80, "As": 14}}, {"branches": 6, "range_cm-1": [204, 230], "kinetic_energy_percent": {"As": 71, "In": 28}}, {"branches": 6, "range_cm-1": [299, 334], "kinetic_energy_percent": {"P": 88, "In": 11}}], "zero_point_energy_meV_per_atom": 32.9, "vibrational_free_energy_meV_per_atom": {"50 K": 32, "100 K": 27, "200 K": 6, "298 K": -25, "600 K": -164, "1000 K": -406}, "vibrational_entropy_J_per_K_mol_atoms": {"50 K": 5.3, "100 K": 13.3, "200 K": 26.1, "298 K": 35.0, "600 K": 51.7, "1000 K": 64.3}, "isochoric_heat_capacity_J_per_K_mol_atoms": {"50 K": 8.3, "100 K": 15.1, "200 K": 21.2, "298 K": 23.1, "600 K": 24.5, "1000 K": 24.8}, "isochoric_specific_heat_at_298_K_J_per_g_K": 0.275, "mean_on_site_force_constant_N_per_m": {"In": 137, "As": 157, "P": 163}, "rms_displacement_along_one_axis_at_298_K_Å": {"In": 0.107, "As": 0.1, "P": 0.099}, "rms_displacement_along_one_axis_at_0_K_Å": {"In": 0.041, "As": 0.042, "P": 0.05}, "rms_displacement_by_axis_at_298_K_Å": {"In": {"c": 0.107, "perpendicular to c": 0.107}, "As": {"c": 0.1, "perpendicular to c": 0.1}, "P": {"c": 0.097, "perpendicular to c": 0.099}}}, "structure": {"cell": {"a": 5.984, "c": 11.958}, "sites": [["In", "8d", 0.2606, 0.25, 0.125], ["As", "4a", 0, 0, 0], ["P", "4b", 0, 0, 0.5]], "relaxed_in": "r²SCAN+rVV10", "starting_structure": "a calculated one from the Alexandria database"}, "ground_state": {"method": "r²SCAN+rVV10", "program": "dft", "energy_above_hull_meV_per_atom": 2, "magnetic_order": "none"}, "notes_on_the_results": {"notes": ["The zone's boundary is listed only where a wave doubles the cell. The softest mode there has 70% of its kinetic energy on In and 24% on As.", "The remaining notes are on the crystal's structure and ground state.", "At its size, the gap in r²SCAN+rVV10 is typically 20 to 40% too narrow, by our tests, and can be under half the real one."]}, "run_times": {"this_property": ["r²SCAN+rVV10 single point (8 atoms, 256 k-points): 19 s on 4 vCPUs (AMD EPYC).", "r²SCAN+rVV10 single point, 30 runs: from 12 s (8 atoms, 256 k-points) to 48 s (16 atoms, 128 k-points) on 16 vCPUs (AMD EPYC), summing to 14 min.", "r²SCAN DFPT permittivity and Born charges with their ground state (8 atoms, 200 k-points, further k-points of its own for the field's response): 31 s on 16 vCPUs (AMD EPYC).", "phonopy, phonon spectrum and thermal properties from given force constants (8 atoms): 2 s on 4 vCPUs (Intel Xeon).", "phonopy, phonon density of states from given force constants (8 atoms): 1 s on 4 vCPUs (Intel Xeon).", "phonopy, phonon dispersion from given force constants (8 atoms): 1 s on 4 vCPUs (Intel Xeon).", "Together these used 3.9 vCPU-hours."]}}